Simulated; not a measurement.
{"formula": "CdZnTeSe", "space_group": "I2_12_12_1", "property": "electronic permittivity and Born charges", "method": {"name": "HSE06 perturbation theory, with the ions held, on the structure from r²SCAN+rVV10", "program": "dft", "known_error": "In our tests of HSE06 on 19 crystals without moments, the electronic permittivity was typically 2% from the measured one, and at worst 35% too low."}, "notes": ["The indices and the reflectance, at normal incidence, hold well below the gap and above the vibrations, and the polarisability is by Clausius and Mossotti's relation. A single permittivity is a mean over directions, and the single index and the reflectance follow from the mean electronic permittivity. The principal indices are listed lowest first, and the birefringence is their spread.", "Tensors have x along a and y in the plane of a and b, and a Born tensor is that of the atom at its site's listed position, with a row for each direction of the field.", "The structure's stability wasn't tested in HSE06.", "The values leave out spin–orbit coupling.", "The remaining notes are on the crystal's structure and ground state.", "Without spin–orbit coupling, a narrow gap in r²SCAN+rVV10 of a compound of Sb, Te, Hg or Tl can be too wide as well as too narrow.", "With spin–orbit coupling a gap in r²SCAN+rVV10 is usually too narrow, so it needn't be nearer the real one than the gap without."], "caution": "Some of these results are doubtful; see the notes after them.", "structure": {"cell": {"a": 6.113, "b": 6.133, "c": 11.994}, "sites": [["Cd", "4c", 0, 0.25, 0.1165], ["Zn", "4c", 0, 0.25, 0.6147], ["Te", "4a", 0.2758, 0, 0.25], ["Se", "4b", 0.25, 0.527, 0]], "relaxed_in": "r²SCAN+rVV10", "starting_structure": "a calculated one from the Open Quantum Materials Database"}, "values": {"electronic_permittivity": 6.72, "refractive_index": 2.59, "principal_refractive_indices": [2.578, 2.596, 2.604], "birefringence": 0.026, "reflectance_below_the_gap": 0.197, "electronic_polarisability_Å3_per_formula_unit": 17.6, "electronic_permittivity_tensor": [[6.74, 0, 0], [0, 6.78, 0], [0, 0, 6.65]], "born_charges_e": [{"site": "Cd", "mean": 2.21, "tensor": [[2.25, 0.11, 0], [0.01, 2.27, 0], [0, 0, 2.1]]}, {"site": "Zn", "mean": 2.09, "tensor": [[2.06, 0.02, 0], [0.11, 2.07, 0], [0, 0, 2.14]]}, {"site": "Te", "mean": -1.96, "tensor": [[-1.87, 0, 0], [0, -1.91, -0.1], [0, -0.08, -2.09]]}, {"site": "Se", "mean": -2.34, "tensor": [[-2.44, 0, -0.19], [0, -2.43, 0], [-0.11, 0, -2.14]]}]}, "ground_state": {"method": "r²SCAN+rVV10", "program": "dft", "energy_above_hull_meV_per_atom": 44, "magnetic_order": "none"}, "notes_on_the_results": {"notes": ["Those differ slightly, which adds to the error of any difference between the runs, and can by itself fail a check.", "The field's first k-mesh was too coarse, so HSE06's response is from a finer one.", "Where the gap without exact exchange is narrow or closed, as it is here, HSE06's electronic permittivity can be far off."]}, "run_times": {"this_property": ["HSE06 single point (8 atoms, 32 k-points): 18 s on 16 vCPUs (AMD EPYC).", "HSE06 DFPT permittivity and Born charges with their ground state (8 atoms, 32 k-points): 18 min on 16 vCPUs (AMD EPYC).", "r²SCAN DFPT permittivity and Born charges with their ground state (8 atoms, 32 k-points): 3.3 min on 4 vCPUs (AMD EPYC).", "r²SCAN DFPT permittivity and Born charges with their ground state (8 atoms, 96 k-points, 384-point k-mesh for the density and further k-points of its own for the field's response): 70 s on 16 vCPUs (AMD EPYC).", "HSE06 DFPT permittivity and Born charges with their ground state (8 atoms, 128 k-points, further k-points of its own for the field's response): 6.7 min on 32 vCPUs (Intel Xeon).", "Together these used 8.9 vCPU-hours."]}}